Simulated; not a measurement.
{"formula": "Cs2Cd3Te4", "space_group": "Ibam", "property": "relaxed structure and ground state", "method": {"name": "vdW-DF-cx", "program": "VASP 6.6.1", "in_general": "The crystal is relaxed with density functional theory in VASP, a plane-wave PAW code, using vdW-DF-cx, a nonlocal van der Waals functional, with spin. DFT starts from a learned potential's guess (PET-MAD or PET-OMat) where that lies near the starting structure, and from the starting structure too where the guess goes far. A few collinear magnetic orders are tried wherever a moment survives, and the relaxation keeps the starting symmetry unless such an order lowers it. All this is at 0 K, for perfectly ordered crystals, without zero-point energy, spin–orbit coupling or a Hubbard U. VASP gives the energies, forces and stresses, and our own optimiser moves the atoms and the cell, with the stress corrected for the finite cutoff.", "caveats": ["Spin–orbit coupling, which is left out, may narrow this gap. In our tests on 257 tellurides, pooled over methods from PBE and r²SCAN to hybrids and G₀W₀, it took 0.2 eV off the gap in the median, and up to 0.6."]}, "values": {"volume_Å3_per_atom": 37.31, "density_g_per_cm3": 5.51, "formation_energy_eV_per_atom": -0.699, "band_gap_eV": 1.61, "least_direct_gap_eV": 1.61, "magnetic_order": "none"}, "structure": {"cell": {"a": 6.685, "b": 13.116, "c": 15.319}, "sites": [["Cs", "8j", 0.2323, 0.3769, 0], ["Cd", "4a", 0, 0, 0.25], ["Cd", "8g", 0, 0.2709, 0.25], ["Te", "16k", 0.2274, 0.8703, 0.3611]], "relaxed_in": "vdW-DF-cx", "starting_structure": "a measured one from the Crystallography Open Database", "before_relaxation": {"space_group": "Ibam", "cell": {"a": 6.667, "b": 13.01, "c": 15.39}, "sites": [["Cs", "8j", 0.2312, 0.378, 0], ["Cd", "4a", 0, 0, 0.25], ["Cd", "8g", 0, 0.2719, 0.25], ["Te", "16k", 0.2264, 0.8697, 0.3593]]}}, "measured": ["Measured at an unlisted temperature: a = 6.667 Å, b = 13.010 Å and c = 15.390 Å (Narducci and Ibers, Journal of Alloys and Compounds 306, 170, 2000; COD 1521662). The relaxed volume is 0.6% larger. In the measured cell, the relaxed fractional coordinates put every atom within 0.03 Å of its measured place."], "notes_on_the_results": {"notes": ["Relaxed Cs₂Cd₃Te₄: space group Ibam, 18 atoms in the primitive cell, 37.31 Å³ per atom, 5.51 g/cm³", "Neighbours: Cs has 8 Te at 3.88 to 3.99 Å [CsTe₈ cube]. Cd1 has 4 Te at 2.85 Å [CdTe₄ tetrahedron, angles 107 to 115°]. Cd2 has 4 Te (2 at 2.81 and 2 at 2.94 Å) and 2 Cd at 3.39 Å [CdTe₄ tetrahedron, angles 102 to 125°]. Te has 3 Cd (1 at 2.81, 1 at 2.85 and 1 at 2.94 Å) and 4 Cs at 3.88 to 3.99 Å.", "Formation energy: −0.699 eV per atom, from bcc Cs (space group Im-3m), hcp Cd (space group P6_3/mmc) and trigonal Te (space group P3_121).", "Magnetism: no moments survive from a start with parallel spins.", "Band gap (vdW-DF-cx): 1.61 eV, direct, at Γ. Spin–orbit coupling, which is left out, may narrow this gap. In our tests on 257 tellurides, pooled over methods from PBE and r²SCAN to hybrids and G₀W₀, it took 0.2 eV off the gap in the median, and up to 0.6."]}, "run_times": {"this_calculation": ["VASP, vdW-DF-cx single point (18 atoms, 16 k-points, spin-polarised, light settings): 96 s on 32 vCPUs (AMD EPYC).", "The learned potential PET-OMat, finite-difference Hessian to precondition DFT's relaxation, 2 runs (18 atoms): 7 to 8 s each on 4 vCPUs (Intel Xeon).", "VASP, vdW-DF-cx relaxation, 2 runs (18 atoms): 4.2 min (16 k-points, 5 steps) and 6.6 min (45 k-points, 3 steps) on 32 vCPUs.", "VASP, vdW-DF-cx single point with band energies (18 atoms, 24 k-points, bands at 33 k-points): 2.6 min on 32 vCPUs (AMD EPYC).", "Together these used 8.0 vCPU-hours."]}}